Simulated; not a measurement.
{"formula": "SrO", "space_group": "Fm-3m", "property": "an insulator's quasiparticle gap, as photoemission measures it", "method": {"name": "G₀W₀, starting from the crystal as relaxed in r²SCAN", "program": "dft", "settings": {"start": "HSE06"}, "as_run": ["G₀W₀ from HSE06, by the DFT code, on the structure that r²SCAN relaxed in the DFT code, with the screening's full dependence on frequency and without spin–orbit coupling or phonons."], "by_quantity": ["band gap, least direct gap: G₀W₀ from HSE06"], "in_general": "One step of many-body perturbation theory corrects a starting functional's band edges for screened exchange and correlation. Excitons, phonons and spin–orbit coupling, which usually lower absorption edges, are left out. Started from r²SCAN it averaged 0.1 eV above 24 simple solids' measured gaps, and started from HSE06 0.3, scattering by 0.2. From r²SCAN, shallow filled d levels left gaps too narrow, by 1.4 eV in CuCl and 0.5 in ZnO, probably partly because our basis is incomplete. The DFT code calculates the quasiparticle levels. Our own scripts extrapolate them in plane waves and k-points, interpolate the corrections onto the crystal's denser bands, and for heavy atoms may estimate spin–orbit coupling from its effect in r²SCAN."}, "notes": ["G₀W₀ from HSE06, by the DFT code, on the structure that r²SCAN relaxed in the DFT code, with the screening's full dependence on frequency and without spin–orbit coupling or phonons."], "values": {"band_gap_by_G₀W₀_from_HSE06_in_eV": 6.07, "least_direct_gap_by_G₀W₀_from_HSE06_in_eV": 6.2, "excess_of_the_least_direct_gap_over_the_band_gap_by_G₀W₀_from_HSE06_in_eV": 0.13}, "structure": {"cell": {"a": 5.16}, "sites": [["Sr", "4a", 0, 0, 0], ["O", "4b", 0.5, 0.5, 0.5]], "relaxed_in": "r²SCAN", "starting_structure": "a measured one from the Crystallography Open Database"}, "notes_on_the_results": {"notes": ["Band gap by G₀W₀: 6.07 eV, indirect, from Γ to X. The least direct gap is 6.20 eV, at X.", "In HSE06, G₀W₀'s two edge states lie 4.79 eV apart. With bare exact exchange in place of HSE06's exchange and correlation they would lie 13.2 eV apart, so screening takes back 7.1 eV. The quasiparticles' weights Z are 0.79 at the top and 0.86 at the bottom.", "Convergence: 128 k-points, with the screening and the empty bands cut off at 100 eV, give an unconverged 5.45 eV. Extrapolating the mesh, from 64 and 128 points, changes that by +0.01 eV. Extrapolating the basis, by runs with harder PAW files and cutoffs of up to 600 eV on a coarser mesh, from r²SCAN, changes it by +0.61 eV. The numerical error is about ±0.06 eV, mostly from the basis.", "Spin–orbit coupling changes r²SCAN's gap by under 0.02 eV."], "on_the_method": {"caveats": ["The numerical error is about ±0.06 eV, mostly from the basis."], "uncertainty_of_the_calculation": {"band gap": "0.06 eV"}}}, "run_times": {"this_calculation": ["G₀W₀@HSE06 quasiparticle energies with their ground state, 2 runs (2 atoms, 86 bands, 100 eV screening cutoff): 11 s (4×4×4 k-mesh) and 19 s (128 k-points) on 4 vCPUs (Intel Xeon).", "G₀W₀@r²SCAN quasiparticle energies with their ground state, 4 runs (2 atoms, 16 k-points): from 1 s (86 bands, 100 eV screening cutoff) to 59 s (1,154 bands, 600 eV screening cutoff) on 4 vCPUs (Intel Xeon), summing to 88 s.", "r²SCAN single point with band energies (2 atoms, 7×7×7 k-mesh, bands at 9 k-points): 1 s on 4 vCPUs (Intel Xeon).", "r²SCAN+SOC single point with band energies (2 atoms, 7×7×7 k-mesh, with a search for the band edges over many further k-points): 5 s on 4 vCPUs (Intel Xeon).", "Together these used 8.3 vCPU-minutes."]}}